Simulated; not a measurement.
{"material": "amorphous C₅₀Si₃₃N₁₇ at 2.460 g/cm³", "nominal_atomic_percent": {"C": 50.0, "N": 17.0, "Si": 33.0}, "how_its_cells_were_made": "Learned potentials (NEPs) cooled 6 melts of about 100 atoms (starting temperature 3700 to 4200 K) at 8.2 to 33 K/ps, at the stated density. Of several coolings of each, the amorphous one of lowest energy was annealed by the learned potential PET-MAD. The amorphous ones were 6 from NEP89. VASP, in r²SCAN+rVV10 without spin, then relaxed each glass's atoms at 0 K. Springs hindered gas molecules from forming while it was hot. The density is an input. So fast a quench leaves far more dangling bonds than a real film has, and the composition may really crystallise or unmix.", "cell": "Number 1 of 6. One cell's values scatter about the glass's.", "atoms_in_the_cell": {"C": 48, "N": 16, "Si": 32}, "structure": {"method": "A learned potential's quench, last relaxed in r²SCAN+rVV10 by our DFT code.", "cubic_cell_side_angstrom": 10.468, "positions_angstrom": {"C": [[2.46, 0.3, 3.54], [3.0, 9.1, 8.5], [9.43, 2.57, 0.75], [1.61, 0.39, 7.74], [8.98, 10.13, 1.62], [1.83, 3.14, 3.06], [4.66, 3.75, 7.46], [9.72, 9.28, 8.7], [9.46, 4.97, 2.89], [4.52, 5.2, 10.13], [6.04, 7.29, 1.79], [2.14, 7.01, 9.38], [0.65, 2.72, 3.41], [5.09, 0.67, 6.1], [8.03, 6.61, 5.05], [8.71, 6.27, 7.87], [0.56, 8.81, 8.66], [7.44, 5.22, 7.82], [0.6, 6.72, 7.32], [5.28, 2.39, 7.79], [3.86, 5.54, 0.97], [0.81, 6.43, 3.96], [9.4, 0.23, 9.11], [10.32, 5.46, 3.98], [9.33, 0.9, 5.23], [0.98, 7.41, 8.55], [8.49, 2.61, 8.77], [5.82, 1.69, 6.62], [2.64, 0.92, 6.94], [3.25, 7.87, 9.25], [4.71, 7.53, 9.38], [8.32, 5.71, 2.78], [8.19, 9.41, 2.22], [5.15, 2.04, 9.1], [2.3, 1.4, 0.4], [4.89, 6.09, 9.16], [9.25, 1.4, 8.37], [1.72, 9.65, 8.41], [3.9, 0.29, 6.91], [3.15, 3.17, 2.93], [8.01, 6.79, 3.7], [9.88, 6.13, 7.04], [2.08, 2.14, 6.21], [1.26, 0.52, 0.64], [2.89, 8.31, 2.35], [2.78, 5.33, 5.9], [4.06, 9.69, 7.78], [3.66, 0.84, 0.94]], "N": [[6.03, 9.71, 9.99], [0.81, 3.08, 8.86], [8.06, 2.44, 3.33], [5.41, 1.14, 3.32], [6.94, 2.36, 6.2], [2.94, 7.89, 5.28], [5.87, 3.99, 2.53], [8.97, 3.65, 5.89], [5.43, 6.63, 6.18], [4.21, 6.05, 3.54], [6.57, 1.8, 0.89], [7.57, 7.31, 9.9], [6.49, 8.91, 4.54], [7.33, 4.55, 0.28], [6.98, 8.58, 7.43], [10.41, 0.47, 5.08]], "Si": [[6.83, 5.29, 1.76], [6.77, 7.74, 5.88], [8.29, 7.99, 8.46], [7.09, 8.22, 3.05], [7.88, 3.51, 7.29], [3.24, 9.11, 4.08], [1.65, 6.72, 5.65], [9.53, 3.12, 2.49], [4.02, 6.45, 5.22], [1.43, 1.44, 4.55], [3.11, 3.73, 6.4], [5.59, 8.96, 8.41], [9.31, 5.31, 5.51], [8.17, 2.4, 5.02], [6.14, 8.02, 0.12], [9.89, 3.74, 9.7], [2.05, 5.65, 0.37], [9.86, 0.76, 0.45], [3.78, 1.42, 2.72], [5.61, 5.48, 7.52], [6.47, 2.31, 2.56], [4.25, 4.59, 2.61], [4.23, 7.03, 2.08], [4.17, 3.6, 9.3], [0.53, 1.85, 7.65], [2.42, 10.0, 1.72], [7.69, 2.82, 0.04], [5.38, 0.82, 10.46], [1.32, 7.15, 2.29], [8.1, 5.61, 9.56], [2.07, 3.16, 10.05], [5.3, 10.21, 4.5]]}}, "density": {"method": "It's an input.", "g_per_cm3": 2.46}, "pressure": {"method": "The static pressure at that density, in r²SCAN+rVV10 by our DFT code.", "known_error": "It was within 1.5 GPa of VASP's in 19 films. It depends on the quench, and isn't a prediction of a deposited film's stress.", "gpa": -3.0}, "thermal_conductivity": {"method": "Calculated by the harmonic theory of Allen and Feldman, in r²SCAN+rVV10 without spin, by our plane-wave PAW DFT code. That relaxed the cell's atoms again at its volume, to 0.003 eV/Å, and found its force constants by perturbation theory, at 500 eV and the k-point (¼, ¼, ¼). They were interpolated to 4×4×4 wavevectors. The long-ranged forces of the Born charges are left out in this cell, where the filled and empty levels at that k-point, which may be a defect's, lie within 0.5 eV, and the levels there are smeared by 0.05 eV. A mode's diffusivity sums its couplings to the others by the heat flux, and we gave that sum's delta function a Gaussian's standard deviation of 1.9 meV, which is four spacings of the lower half of the modes. The modes have Bose–Einstein statistics, and the structure is frozen at every temperature. Anharmonicity, the long free paths of sound waves, any electrons' heat and a film's interfaces are left out.", "known_error": "It failed its check, and can read far too low. For 17 films of silicon nitride, silicon and carbon at room temperature, it gave a median 0.7 of the measured value, and 0.4 to 1.0 for eight in ten. It told them apart no better than one constant does. Hydrogenated silicon came out at a third of the measured value, and a bulk diamond-like carbon at under a tenth. Three carbon films read 0.8 to 1.5 at room temperature, and 0.4 to 0.9 at 100 K.", "cautions": ["Some of these results are doubtful; see the notes after them."], "at_300_k_w_per_m_k": 1.15, "along_x_y_and_z_at_300_k_w_per_m_k": [1.16, 1.2, 1.1], "by_temperature_w_per_m_k": {"100 K": 0.453, "150 K": 0.721, "200 K": 0.918, "250 K": 1.06, "300 K": 1.15, "400 K": 1.28, "500 K": 1.34, "600 K": 1.38}, "notes_on_the_results": {"cautions": ["In this cell, halving or doubling the Gaussian changes the value at 100 K by 20%."]}}, "run_times": ["r²SCAN+rVV10 relaxation, perturbation theory and Allen–Feldman sums in our DFT code (96 atoms): 393 s on 16 vCPUs (AMD EPYC)."]}